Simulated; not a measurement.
{"formula": "CoP", "space_group": "Pnma", "property": "relaxed structure and ground state", "method": {"name": "BEEF-vdW", "program": "VASP 6.6.1", "in_general": "The crystal is relaxed with density functional theory in VASP, a plane-wave PAW code, using BEEF-vdW, a nonlocal van der Waals functional that was trained on molecules, solids and surfaces, with spin. DFT starts from a learned potential's guess (PET-MAD or PET-OMat) where that lies near the starting structure, and from the starting structure too where the guess goes far. A few collinear magnetic orders are tried wherever a moment survives, and the relaxation keeps the starting symmetry unless such an order lowers it. All this is at 0 K, for perfectly ordered crystals, without zero-point energy, spin–orbit coupling or a Hubbard U. VASP gives the energies, forces and stresses, and our own optimiser moves the atoms and the cell, with the stress corrected for the finite cutoff."}, "structure": {"cell": {"a": 5.085, "b": 3.268, "c": 5.557}, "sites": [["Co", "4c", 0.0003, 0.25, 0.1965], ["P", "4c", 0.191, 0.25, 0.5816]], "relaxed_in": "BEEF-vdW", "starting_structure": "a measured one from the Crystallography Open Database", "before_relaxation": {"space_group": "Pnma", "cell": {"a": 5.076, "b": 3.281, "c": 5.599}, "sites": [["Co", "4c", 0.005, 0.25, 0.2], ["P", "4c", 0.19, 0.25, 0.57]]}}, "values": {"volume_Å3_per_atom": 11.54, "density_g_per_cm3": 6.47, "formation_energy_eV_per_atom": -0.503, "band_gap_eV": 0.0, "magnetic_order": "none"}, "measured": ["Measured at an unlisted temperature: a = 5.076 Å, b = 3.281 Å and c = 5.599 Å (Wyckoff, Crystal Structures, volume 1, 1963; COD 9008928). The relaxed volume is 1.0% smaller. In the measured cell, the relaxed fractional coordinates put every atom within 0.07 Å of its measured place."], "notes_on_the_results": {"notes": ["Relaxed CoP: space group Pnma, 8 atoms in the primitive cell, 11.54 Å³ per atom, 6.47 g/cm³", "Neighbours: Co has 6 P (1 at 2.21, 2 at 2.27 and 3 at 2.35 Å) and 4 Co (2 at 2.61 and 2 at 2.73 Å) [CoP₆ octahedron, angles 71 to 107°]. P has 6 Co (1 at 2.21, 2 at 2.27 and 3 at 2.35 Å).", "Formation energy: −0.503 eV per atom, from ferromagnetic hcp Co (space group P6_3/mmc) and black P (space group Cmce; measured enthalpies usually start from red P or else from white P, which lies higher).", "Magnetism: no moments. No lower state came from starting with parallel or opposed spins.", "Band gap (BEEF-vdW): none, so it is a metal. The density of states at the Fermi level, averaged over about 0.1 eV, is 0.54 per eV per atom."]}, "run_times": {"this_calculation": ["VASP, BEEF-vdW single point, 8 runs (8 atoms): from 34 s (240 k-points, light settings) to 2.0 min (240 k-points, spin-polarised, light settings) on 16 vCPUs, summing to 10 min.", "VASP, BEEF-vdW single point, 2 runs (16 atoms, spin-polarised, light settings): 1.8 min (150 k-points) and 2.0 min (120 k-points) on 32 vCPUs (Intel Xeon).", "The learned potential PET-OMat, finite-difference Hessian to precondition DFT's relaxation, 2 runs (8 atoms): 11 s each on 4 vCPUs (Intel Xeon).", "VASP, BEEF-vdW relaxation, 2 runs (8 atoms): 3.3 min (224 k-points, 4 steps) and 6.0 min (504 k-points, 3 steps) on 16 vCPUs (AMD EPYC).", "VASP, BEEF-vdW single point with band energies (8 atoms, 480 k-points, bands at 225 k-points): 4.5 min on 16 vCPUs (AMD EPYC).", "Together these used 8.4 vCPU-hours."]}}